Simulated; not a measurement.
{"formula": "RbAuUSe2S", "space_group": "C2/m", "property": "a calculation that gave no result", "of": {"calculation": "a Mössbauer calculation", "settings": {"element": "Au"}}, "method": {"name": "a Mössbauer calculation, for the crystal as relaxed in r²SCAN+rVV10", "program": "dft"}, "notes": ["The remaining notes are on the crystal's structure and ground state.", "A partly filled 5f shell has several states in r²SCAN, and a calculation can end in one that is up to 0.1 eV per atom above the lowest, with another gap and another ranking of the magnetic orders.", "The ground state's moments on uranium are the spins alone, without the orbital moments that spin–orbit coupling brings. The real moments on uranium, and their order, may be quite different, or they may vanish.", "r²SCAN puts the filled 5f levels of uranium too high and the empty ones too low, so the real gap may be much wider than r²SCAN's.", "With spin–orbit coupling a gap in r²SCAN+rVV10 is usually too narrow, so it needn't be nearer the real one than the gap without.", "r²SCAN+rVV10 can choose the wrong magnetic order, or give one to a crystal that really has none."], "caution": "The crystal's structure or ground state is in some doubt; see the notes after the results.", "structure": {"cell": {"a": 14.837, "b": 4.139, "c": 10.683, "beta": 90.75}, "sites": [["Rb", "4i", 0.2495, 0, 0.2671], ["Au", "4i", 0.4535, 0, 0.75], ["U", "2a", 0, 0, 0], ["U", "2c", 0, 0, 0.5], ["Se", "4i", 0.0689, 0, 0.7504], ["Se", "4i", 0.368, 0, 0.9537], ["S", "4i", 0.3818, 0, 0.542]], "relaxed_in": "r²SCAN+rVV10", "starting_structure": "a calculated one from the Open Quantum Materials Database"}, "ground_state": {"method": "r²SCAN+rVV10", "program": "dft", "energy_above_hull_meV_per_atom": 6, "magnetic_order": "antiferromagnetic"}, "notes_on_the_results": {"notes": ["It was stopped before it finished.", "The remaining notes are on the crystal's structure and ground state.", "In its magnetic order, a distortion shifts atoms by up to 0.02 Å, which is averaged out in the structure that is given.", "The ground state's band edges weren't searched for again with spin–orbit coupling, so its gap with that may be too wide."]}, "run_times": {"this_calculation": ["r²SCAN+rVV10 single point with electric field gradients, with its SCF unconverged, 2 runs (48 atoms, 40 k-points, spin-polarised, 800 eV cutoff): 2.7 to 2.9 h each on 32 vCPUs.", "r²SCAN+rVV10 single point with electric field gradients, out of memory (48 atoms, 40 k-points, spin-polarised, 800 eV cutoff): 9 s on 32 vCPUs (AMD EPYC).", "Together these used 178 vCPU-hours."]}}